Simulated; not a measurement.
{"material": "amorphous Al₆₁La₂₇Nb₁₂ oxide", "nominal_atomic_percent": {"Al": 23.28, "La": 10.31, "Nb": 4.58, "O": 61.83}, "how_its_cells_were_made": "The learned potential PET-MAD-S 1.6 cooled 6 melts of about 100 atoms (starting temperature 3300 to 3900 K) at 73 to 86 K/ps, with its pressure corrected to DFT's, to 45% of their starting temperature, and then to 300 K in a few ps. VASP, in r²SCAN+rVV10 without spin, then relaxed each glass's atoms and volume at 0 K. Springs kept the hot anions from pairing. So fast a quench leaves more disorder than a real glass has, and the composition may really crystallise or unmix.", "cell": "Number 2 of 6. One cell's values scatter about the glass's.", "atoms_in_the_cell": {"Al": 23, "La": 11, "Nb": 4, "O": 61}, "structure": {"method": "A learned potential's quench, last relaxed in r²SCAN+rVV10 by our DFT code.", "cubic_cell_side_angstrom": 10.921, "positions_angstrom": {"Al": [[5.94, 10.18, 5.49], [3.87, 2.23, 10.34], [5.66, 5.62, 0.86], [8.02, 7.11, 10.41], [1.32, 8.31, 7.73], [9.05, 7.54, 7.99], [3.58, 1.42, 1.95], [9.66, 4.64, 6.29], [10.38, 5.47, 9.13], [7.98, 9.78, 10.43], [1.26, 10.35, 5.52], [7.69, 1.54, 4.07], [6.71, 1.3, 0.9], [0.27, 5.72, 3.38], [2.78, 9.98, 2.88], [10.13, 8.83, 3.64], [7.49, 7.64, 4.99], [1.16, 5.49, 7.03], [4.15, 4.21, 6.15], [9.24, 0.06, 5.71], [3.39, 7.03, 1.62], [4.56, 1.86, 4.67], [3.53, 4.65, 3.12]], "La": [[0.3, 7.85, 0.87], [0.22, 0.7, 1.03], [8.84, 4.1, 1.35], [3.64, 9.73, 10.3], [3.53, 7.45, 5.3], [6.48, 9.26, 2.27], [0.53, 2.63, 4.18], [8.94, 2.17, 8.97], [1.52, 4.21, 0.52], [2.2, 2.02, 7.71], [3.56, 6.03, 9.07]], "Nb": [[10.83, 10.47, 8.79], [6.2, 8.22, 7.95], [6.7, 4.56, 8.52], [6.67, 4.36, 4.09]], "O": [[3.13, 3.57, 9.47], [1.38, 7.17, 6.43], [3.8, 2.65, 3.24], [10.71, 5.59, 1.65], [5.53, 5.17, 9.99], [1.72, 4.59, 3.3], [6.59, 10.63, 0.09], [7.56, 6.39, 8.69], [7.52, 10.91, 5.22], [10.54, 8.55, 8.18], [6.3, 4.79, 2.38], [2.4, 9.44, 4.54], [7.96, 8.02, 6.64], [9.73, 6.86, 9.96], [2.53, 1.99, 0.61], [7.37, 5.87, 4.92], [3.75, 2.56, 6.04], [4.68, 4.74, 4.57], [7.09, 0.77, 2.57], [9.4, 10.73, 10.1], [7.45, 5.83, 0.49], [8.2, 2.09, 0.37], [3.66, 0.85, 9.26], [0.41, 1.35, 9.14], [2.26, 6.54, 0.31], [0.35, 3.9, 6.71], [2.87, 5.17, 6.72], [5.68, 9.83, 7.2], [6.24, 2.49, 4.78], [5.11, 7.33, 1.24], [10.86, 2.78, 1.85], [10.18, 4.93, 4.6], [10.49, 9.84, 5.09], [10.02, 4.02, 10.0], [1.03, 9.87, 10.25], [6.77, 2.89, 9.21], [4.23, 10.63, 1.99], [1.17, 5.57, 8.83], [8.12, 8.47, 0.67], [9.4, 1.48, 4.69], [5.45, 4.44, 7.24], [5.35, 8.21, 9.57], [8.13, 3.31, 3.53], [3.95, 4.93, 1.4], [1.95, 0.61, 2.72], [2.56, 8.68, 1.69], [1.4, 10.07, 7.31], [5.07, 1.98, 0.72], [0.26, 7.45, 3.43], [7.96, 8.69, 9.06], [1.36, 1.14, 5.65], [3.36, 6.54, 3.31], [9.53, 0.25, 7.42], [8.33, 3.97, 7.3], [10.48, 9.73, 2.16], [5.94, 8.54, 4.7], [4.71, 0.16, 4.73], [8.43, 8.37, 3.73], [2.7, 8.19, 8.75], [5.1, 7.02, 7.11], [9.97, 6.03, 7.42]]}}, "density": {"method": "The volume that VASP's r²SCAN+rVV10 gave after the learned potential's quench.", "known_error": "It was 4% from the measured density (root mean square) in 45 oxide glasses and dense films.", "g_per_cm3": 4.46}, "thermal_conductivity": {"method": "Calculated by the harmonic theory of Allen and Feldman, in r²SCAN+rVV10 without spin, by our plane-wave PAW DFT code. That relaxed the cell's atoms again at its volume, to 0.003 eV/Å, and found its force constants by perturbation theory, at 500 eV and Γ. They were interpolated to 4×4×4 wavevectors, with the long-ranged forces of the Born charges. A mode's diffusivity sums its couplings to the others by the heat flux, and we gave that sum's delta function a Gaussian's standard deviation of 1.2 meV, which is four spacings of the lower half of the modes. The modes have Bose–Einstein statistics, and the structure is frozen at every temperature. Anharmonicity, the long free paths of sound waves, any electrons' heat and a film's interfaces are left out.", "known_error": "It usually reads low, and it failed its check on films. For about 55 bulk oxide glasses at room temperature, it gave a median 0.8 of the measured value, and 0.65 to 1.1 for eight in ten. About a quarter of those were measured as diffusivities, which we multiplied by our own heat capacities. For 19 oxide and nitride films the median was 0.8 too, but that range was 0.5 to 1.6, and it predicted the changes between one laboratory's films no better than assuming none. In–Zn and In–Ga–Zn oxides read 0.45 to 0.75, and no oxide of Hf or Zr could be checked. Other temperatures are nearly unchecked, and the cold values can be much lower still, as Si₃N₄'s was at 100 K.", "at_300_k_w_per_m_k": 0.887, "along_x_y_and_z_at_300_k_w_per_m_k": [0.865, 0.94, 0.855], "by_temperature_w_per_m_k": {"100 K": 0.417, "150 K": 0.594, "200 K": 0.724, "250 K": 0.818, "300 K": 0.887, "400 K": 0.974, "500 K": 1.02, "600 K": 1.05}}, "dielectric_response": {"method": "Perturbation theory in r²SCAN+rVV10 by our DFT code, on a shifted 2×2×2 mesh, with the ions' part from the harmonic modes at Γ. One soft mode can dominate that part in a cell.", "known_error": "These weren't themselves checked against measurements. In 356 oxide cells both constants were a median 2% above those of a method in VASP, whose static constant erred by about 25% against measured oxides. That one was 1.6 to 1.8 times too high for five of nine films with much La or Zr, and only 0.4 to 0.6 of the four highest measured constants, those of Nb₂O₅, SrTa₂O₆, LaLuO₃ and a bismuth borate.", "electronic_dielectric_constant": 3.44, "static_dielectric_constant": 14.2, "mean_born_charges_e": {"Al": 2.81, "La": 4.03, "Nb": 4.99, "O": -2.11}}, "run_times": ["r²SCAN+rVV10 relaxation, perturbation theory with a field and Allen–Feldman sums in our DFT code (99 atoms): 418 s on 16 vCPUs (AMD EPYC)."]}